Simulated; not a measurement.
{"formula": "ScGa3N4", "space_group": "Cm", "property": "surface energy and band edges", "of": {"face": "(0 0 1)", "terminations": ["Sc, with N at 1.21 Å beneath it as cut", "Ga, with N at 0.51 Å beneath it as cut"]}, "method": {"name": "r²SCAN on a slab", "program": "dft"}, "notes": ["The cut breaks 10.3 Sc–N (2.07 to 2.08 Å) and 5.1 Ga–N (2.01 Å) bonds per nm², for the two new faces together.", "The slab's two sides differ, so its energy and stress are their means, and any pair of numbers is in the order of the terminations.", "The slab is bare and stoichiometric. A learned potential (PET-OMat) chose its cut.", "The remaining notes are on the crystal's structure and ground state.", "The gap in r²SCAN is typically 20 to 30% too narrow, by our tests."], "caution": "Some of these results are doubtful; see the notes after them.", "structure": {"cell": {"a": 11.922, "b": 3.263, "c": 5.664, "beta": 118.33}, "sites": [["Sc", "2a", 0, 0, 0], ["Ga", "2a", 0.2433, 0, 0.9038], ["Ga", "2a", 0.4974, 0, 0.4916], ["Ga", "2a", 0.7493, 0, 0.4161], ["N", "2a", 0.057, 0, 0.7067], ["N", "2a", 0.3067, 0, 0.3015], ["N", "2a", 0.5645, 0, 0.242], ["N", "2a", 0.8014, 0, 0.8011]], "relaxed_in": "r²SCAN", "starting_structure": "an ordered model of a disordered alloy, made by putting other elements into a structure from the Materials Project or the Crystallography Open Database and relaxing it with the learned potential PET-OMat", "slab": {"atoms": 40, "thickness_A": 24.9, "surface_cell": {"a": 3.26, "b": 6.18, "gamma": 74.7}}}, "values": {"mean_surface_energy_J_per_m2": null, "ionisation_energy_eV": null, "electron_affinity_eV": null}, "ground_state": {"method": "r²SCAN", "program": "dft", "energy_above_hull_meV_per_atom": 135, "magnetic_order": "none"}, "notes_on_the_results": {"notes": ["As cut, the slab has an electric field inside, from a polar cut or from charge that passes between its sides, and it wasn't relaxed. Another termination of this face needn't have one. Such a field tilts a slab's levels, and makes its energy depend on its thickness. So its figures are unreliable, and none is given as a value."], "on_the_method": {"known_error": "None applies, since it gives no value."}}, "run_times": {"this_property": ["The learned potential PET-OMat, first guess at the structure, which DFT may not use (8 atoms): 10 s on 4 vCPUs (AMD EPYC).", "The learned potential PET-OMat, screening and relaxations of candidate slabs, 4 runs (at most 128 atoms): from 34 s (1 face) to 4.7 min (14 faces) on 16 vCPUs, summing to 7.3 min.", "r²SCAN relaxation in a fixed cell, 7 runs (cell with vacuum): from 14 s (24 atoms, 15 k-points, 4 steps) to 93 s (40 atoms, 72 k-points, 5 steps) on 16 vCPUs (AMD EPYC), summing to 4.2 min.", "r²SCAN single point, 16 runs: from 14 s (32 atoms, 16 k-points, cell with vacuum) to 2.5 min (40 atoms, 153 k-points, cell with vacuum) on 16 vCPUs (AMD EPYC), summing to 14 min.", "r²SCAN single point, 6 runs: from 10 s (8 atoms, 140 k-points) to 46 s (24 atoms, 28 k-points, cell with vacuum) on 4 vCPUs (AMD EPYC), summing to 1.7 min.", "r²SCAN single point with band energies, 2 runs (cell with vacuum): 51 s (48 atoms, 16 k-points, bands at 20 k-points) and 1.8 min (88 atoms, 8 k-points, bands at 22 k-points) on 16 vCPUs (AMD EPYC).", "r²SCAN single point with band energies, 2 runs (8 atoms, bands at 1 k-point): 7 s (108 k-points) and 7 s (80 k-points) on 4 vCPUs (AMD EPYC).", "HSE06 single point with band energies (8 atoms, 108 k-points, bands at 1 k-point): 16 s on 16 vCPUs (Intel Xeon).", "HSE06 single point, 3 runs (cell with vacuum): from 4.4 min (32 atoms, 4 k-points) to 14 min (56 atoms, 6 k-points) on 16 vCPUs (AMD EPYC), summing to 25 min.", "Together these used 15 vCPU-hours.", "These runs were for 5 cuts of its faces together."]}}